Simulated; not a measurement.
{"formula": "VO(SeO3)·H2O", "space_group": "P-1", "property": "magnetic ground state among collinear orders", "method": {"name": "r²SCAN+U+rVV10 (U = 1 eV on V)", "program": "dft", "known_error": "On oxides and halides with a U in our tests, it told rightly whether a magnet has a net moment or is an antiferromagnet in 158 of 184, missed measured ordered moments by 0.3 μB on average, and gave an order to 10 of 11 that really have none."}, "notes": ["The moments are spins alone, and a site's is that within a sphere whose radius is about 0.4 of its atom's shortest bond.", "A label such as O1 counts that element's sites, in the structure's order.", "A U can give moments to a compound with one d electron that really has none, as it does the metal SrVO₃, and VO₂, whose ions really pair."], "caution": "Some of these results are doubtful; see the notes after them.", "structure": {"cell": {"a": 5.813, "b": 6.063, "c": 6.291, "alpha": 93.62, "beta": 101.24, "gamma": 116.15}, "sites": [["V", "2i", 0.2273, 0.2092, 0.1891], ["H", "2i", 0.312, 0.7973, 0.0496], ["H", "2i", 0.4777, 0.8892, 0.2939], ["Se", "2i", 0.1522, 0.308, 0.6596], ["O", "2i", 0.1105, 0.4016, 0.2103], ["O", "2i", 0.1273, 0.1111, 0.8585], ["O", "2i", 0.307, 0.1918, 0.5129], ["O", "2i", 0.3611, 0.92, 0.1788], ["O", "2i", 0.3976, 0.5776, 0.8065]], "relaxed_in": "r²SCAN+U+rVV10 (U = 1 eV on V)", "starting_structure": "a calculated one from the Materials Project"}, "values": {"magnetic_order": "antiferromagnetic", "kind_of_order_is_decided_in_this_method": false, "net_moment_μB_per_formula_unit": 0.0, "site_moments_μB": {"V": [0.71, -0.71], "O1": [0.12, -0.12]}, "list_of_orders": [{"order": "parallel spins", "energy_meV_per_magnetic_atom": 0}, {"order": "spins opposed in none of the V–V pairs at 3.17 Å, none at 4.62 Å, none at 4.71 Å, all at 5.61 Å and all at 5.65 Å", "energy_meV_per_magnetic_atom": 0.1}, {"order": "the ground state's order (spins opposed in all of the V–V pairs at 3.17 Å, none at 4.62 Å, none at 4.71 Å, none at 5.61 Å and all at 5.65 Å)", "energy_meV_per_magnetic_atom": 0.1}, {"order": "spins opposed in all of the V–V pairs at 3.17 Å, none at 4.62 Å, none at 4.71 Å, all at 5.61 Å and none at 5.65 Å", "energy_meV_per_magnetic_atom": 0.2}]}, "ground_state": {"method": "r²SCAN+U+rVV10", "program": "dft", "energy_above_hull_meV_per_atom": 7}, "notes_on_the_results": {"notes": ["By their coarse meshes of k-points, the list's energies can be several meV off.", "The lowest orders that were compared lie within 1 meV per magnetic atom of each other, so in this method the crystal would order only below about 10 K, if at all, unless other pairs of spins couple more strongly.", "The magnetic order is undecided, since the lowest states are too close to rank with confidence. One of them has a net moment of 1.0 μB per formula unit, and the values are for another. Spins are opposed in all of the V–V pairs at 3.16 Å. The spins form alternating (102) layers, 2.4 Å apart.", "This is the lowest state found from 18 collinear starts. The list's distances and energies, per V, are from rougher runs with fewer k-points, on the structure relaxed from parallel spins. With the two compared states relaxed and with the full k-points, this state lies 0.4 meV per V below parallel spins. The gap depends on the order: in r²SCAN+U+rVV10 and on the same k-points, another state, with a net moment of 1.0 μB per formula unit, has a gap that is 0.19 eV narrower. In the rougher runs, an opposed order at +0.5 meV per V has a gap in r²SCAN+U+rVV10 that is 0.26 eV wider than parallel spins'. The list leaves out further states, from +0.4 up.", "The electrons with a U may settle in several states, and this is the lowest that a search found in this cell."]}}